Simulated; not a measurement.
{"formula": "NbRuAs", "space_group": "P-62m", "property": "electric field gradients and quadrupole couplings", "method": {"name": "r²SCAN", "program": "dft", "known_error": "In our tests on 74 crystals, none a known magnet or with a U, 83 quadrupole couplings lay typically 10% from the measured ones, but small ones can be far off, and in four salts with nearly degenerate d orbitals Fe's Mössbauer splittings were mostly 1.6 to 3 times too large."}, "notes": ["The gradients are for atoms at rest. Vzz is the tensor's principal value of largest size. A coupling is the size of eQVzz/h, for the isotope's tabulated quadrupole moment Q (Stone, IAEA, INDC(NDS)-0833, 2021). A site's number counts its element's sites in the structure's order.", "The gradients are those of the magnetic state, whose order, uneven filling of the orbitals or slight distortion can give a site a gradient or an asymmetry that the structure's symmetry forbids. Where it makes a site's atoms differ, the largest is given. An NQR line leaves out the hyperfine field of that order, which would split it."], "caution": "Some of these results are doubtful; see the notes after them.", "structure": {"cell": {"a": 6.415, "c": 3.882}, "sites": [["Nb", "3f", 0.4132, 0, 0], ["Ru", "3g", 0.7472, 0, 0.5], ["As", "1a", 0, 0, 0], ["As", "2d", "1/3", "2/3", 0.5]], "relaxed_in": "r²SCAN", "starting_structure": "a calculated one from the Open Quantum Materials Database"}, "values": {"sites": {"Nb": {"Vzz_1e21_V_per_m2": -5.97, "asymmetry": 0.28, "isotope": "93Nb", "quadrupole_coupling_size_MHz": 46.2, "highest_NQR_line_MHz": 7.65}, "Ru": {"Vzz_1e21_V_per_m2": 3.86, "asymmetry": 0.1, "isotope": "101Ru", "quadrupole_coupling_size_MHz": 42.9, "highest_NQR_line_MHz": 12.8}, "As1": {"Vzz_1e21_V_per_m2": -0.69, "asymmetry": 0.0, "Vzz_axis": "along c", "isotope": "75As", "quadrupole_coupling_size_MHz": 5.18, "highest_NQR_line_MHz": 2.59}, "As2": {"Vzz_1e21_V_per_m2": 2.54, "asymmetry": 0.0, "Vzz_axis": "along c", "isotope": "75As", "quadrupole_coupling_size_MHz": 19.1, "highest_NQR_line_MHz": 9.54}}}, "ground_state": {"method": "r²SCAN", "program": "dft", "energy_above_hull_meV_per_atom": 115, "magnetic_order": "ferromagnetic"}, "notes_on_the_results": {"notes": ["By Löwdin's projections, As1's p orbital along the axis of Vzz holds 1.20 electrons, and the two across it 1.19 each on average; As2's p orbital along the axis of Vzz holds 1.21 electrons, and the two across it 1.20 each on average. These counts move charge from anions to cations, so they compare only between sites with like neighbours, and to about 0.03 electron. In our tests an imbalance of under 0.2 electron followed the gradient poorly.", "At Nb and Ru, a coarser mesh of k-points may change the gradient by up to a quarter, or by 0.04 × 10²¹ V/m² where it is small.", "The remaining notes are on the crystal's structure and ground state.", "The crystal lies 115 meV per atom above another structure of this formula, one built by analogy with a form of NbRuSb, in space group F-43m.", "DFT often gives a metal weak moments that the real one lacks, so this one's may not be real."]}, "run_times": {"this_property": ["r²SCAN single point with electric field gradients, 2 runs (9 atoms, spin-polarised): 76 s (1,600 k-points) and 2.8 min (3,549 k-points) on 16 vCPUs (Intel Xeon).", "r²SCAN single point (9 atoms, 832 k-points, spin-polarised): 4.0 min on 4 vCPUs (Intel Xeon).", "Together these used 81 vCPU-minutes."]}}